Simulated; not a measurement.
{"formula": "Te2O5", "space_group": "P2_1", "property": "surface energy and band edges", "of": {"face": "(1 0 0)", "termination": "O, with O at 1.04 Å beneath it as cut"}, "method": {"name": "r²SCAN on a slab, with HSE06 for the band edges that are marked so", "program": "dft", "known_error": "In our tests on ten faces, ionisation energies were on average 0.4 eV off in HSE06 and 0.8 in r²SCAN, and up to 1.1 and 1.7 too low (MgO), and seven faces' affinities 0.3 and 0.4 eV off on average, and up to 0.9 and 1.2; the surface energy is untested."}, "notes": ["The band edges are the crystal's own, and leave out the face's states in the gap.", "The cut isn't flat, but goes round some atoms.", "The cut breaks 5.3 Te–O (1.93 Å) bonds per nm², for the two new faces together.", "The slab is bare and stoichiometric. A learned potential (PET-OMat) chose its cut and starting positions, from which r²SCAN relaxed it, with its middle held. A reconstruction may have been missed.", "The values leave out spin–orbit coupling.", "The remaining notes are on the crystal's structure and ground state.", "The gap in r²SCAN is typically 20 to 30% too narrow, by our tests."], "values": {"surface_energy_J_per_m2": 0.74, "ionisation_energy_eV": 8.88, "electron_affinity_eV": 6.47, "ionisation_energy_hse06_eV": 9.49, "electron_affinity_hse06_eV": 6.32, "gap_at_face_eV": 1.97, "filled_surface_states_above_valence_top_eV": 0.45, "tensile_surface_stress_averaged_over_directions_N_per_m": -0.8, "outer_atoms_move_out_from_slab_middle_A": {"O": 0.22}}, "structure": {"cell": {"a": 5.411, "b": 4.73, "c": 8.028, "beta": 103.82}, "sites": [["Te", "2a", 0.1379, 0, 0.3785], ["Te", "2a", 0.2562, 0.3864, 0.0106], ["O", "2a", 0.0335, 0.6474, 0.0966], ["O", "2a", 0.1222, 0.347, 0.4884], ["O", "2a", 0.1676, 0.5795, 0.7931], ["O", "2a", 0.333, 0.2075, 0.2237], ["O", "2a", 0.4694, 0.1466, 0.9084]], "relaxed_in": "r²SCAN", "starting_structure": "a measured one from the Crystallography Open Database", "slab": {"atoms": 42, "thickness_A": 15.8, "surface_cell": {"a": 4.73, "b": 8.03, "gamma": 90.0}}}, "ground_state": {"method": "r²SCAN", "program": "dft", "energy_above_hull_meV_per_atom": 0, "magnetic_order": "none"}, "run_times": {"this_property": ["The learned potential PET-OMat, first guess at the structure, which DFT may not use (14 atoms): 11 s on 4 vCPUs (AMD EPYC).", "The learned potential PET-OMat, screening and relaxations of candidate slabs, 3 runs (at most 128 atoms): from 1.7 min (1 face) to 9.7 min (15 faces) on 16 vCPUs, summing to 15 min.", "r²SCAN relaxation in a fixed cell, 8 runs (cell with vacuum): from 33 s (28 atoms, 12 k-points, 6 steps) to 18 min (84 atoms, 8 k-points, 8 steps) on 16 vCPUs, summing to 48 min.", "r²SCAN single point, 9 runs: from 11 s (14 atoms, 90 k-points) to 1.8 min (56 atoms, 3 k-points, cell with vacuum) on 4 vCPUs, summing to 5.9 min.", "r²SCAN single point, 6 runs (cell with vacuum): from 15 s (42 atoms, 15 k-points) to 4.3 min (84 atoms, 10 k-points) on 16 vCPUs, summing to 8.2 min.", "r²SCAN single point with band energies, 4 runs (cell with vacuum): from 47 s (42 atoms, 20 k-points, bands at 28 k-points) to 6.5 min (84 atoms, 10 k-points, bands at 18 k-points) on 16 vCPUs (AMD EPYC), summing to 15 min.", "r²SCAN single point with band energies, 2 runs (14 atoms, bands at 1 k-point): 9 s (36 k-points) and 11 s (48 k-points) on 4 vCPUs (AMD EPYC).", "HSE06 single point with band energies (14 atoms, 48 k-points, bands at 2 k-points): 69 s on 16 vCPUs (AMD EPYC).", "HSE06 single point, 4 runs (cell with vacuum): from 2.2 min (28 atoms, 6 k-points) to 51 min (56 atoms, 3 k-points) on 16 vCPUs, summing to 62 min.", "Together these used 40 vCPU-hours.", "These runs were for 4 cuts of its faces together."]}}